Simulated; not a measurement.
{"formula": "Ti4Mo", "space_group": "I4/m", "property": "relaxed structure and formation energy", "method": {"name": "r²SCAN", "program": "dft", "known_error": "On alloys and other crystals with few anions or none in our tests, it missed measured formation enthalpies by 0.05 eV per atom and volumes by 1.5% on average. Its competing phases and elements may have used one too. Put on one zero, their energies agreed within 0.13 meV per atom in nine of ten, but about one magnetic run in fifty ended in another state."}, "notes": ["A learned potential took the relaxation's first steps, and DFT finished it. No distortion of lower symmetry was looked for, except any that an order of spins or orbitals brings, so the crystal may be unstable against one.", "The hull is built from a list of measured and predicted phases of these elements, in the same method. Most of those were relaxed by a learned potential and then loosely by DFT, which in a few left the potential's cell as it was.", "In our tests the cohesive energies of 22 transition metals missed by 0.4 eV per atom on average, and a compound carries its elements' errors in proportion.", "The states at the Fermi level are averaged over about 0.1 eV.", "The formation energy is relative to ω-Ti (lower in r²SCAN than its usual form) and bcc Mo.", "Our list of phases has no other structure of this formula, so none was compared."], "caution": "Some of these results are doubtful; see the notes after them.", "structure": {"cell": {"a": 7.244, "c": 3.211}, "sites": [["Ti", "8h", 0.2201, 0.4096, 0], ["Mo", "2a", 0, 0, 0]], "relaxed_in": "r²SCAN", "before_relaxation": {"source": "a calculated one from the Alexandria database", "space_group": "I4/m", "cell": {"a": 7.241, "c": 3.208}, "sites": [["Ti", "8h", 0.2189, 0.4093, 0], ["Mo", "2a", 0, 0, 0]]}}, "values": {"formation_energy_eV_per_atom": -0.025, "energy_above_hull_meV_per_atom": 28, "cohesive_energy_eV_per_atom": 4.9, "band_gap_eV": 0.0, "states_at_fermi_level_per_eV_per_atom": 1.37, "unenhanced_sommerfeld_coefficient_mJ_per_K2_per_mol_of_atoms": 3.24, "density_g_per_cm3": 5.66, "volume_Å3_per_atom": 16.85, "magnetic_order": "antiferromagnetic", "kind_of_order_is_decided_in_this_method": false, "net_moment_μB_per_formula_unit": 0.0, "dimensions_of_bonding": 3, "is_polar": false, "nearest_neighbours_Å": {"Ti–Mo": 2.67}, "neighbours": {"Ti": "3 Mo (2 at 2.67 and 1 at 3.37 Å) and 11 Ti at 2.85 to 3.45 Å", "Mo": "12 Ti (8 at 2.67 and 4 at 3.37 Å) and 2 Mo at 3.21 Å"}, "lowest_mixture_of_other_formulas": [{"formula": "Ti2Mo", "space_group": "C2/m", "share_of_atoms": 0.6, "formation_energy_eV_per_atom": -0.087, "structure_is_by_analogy": true}, {"formula": "Ti", "share_of_atoms": 0.4}], "energy_above_that_mixture_meV_per_atom": 28}, "measured": ["Measured on Ti0.8Mo0.2 (alloy, Im-3m): Sommerfeld coefficient 7.1 mJ/(K²·mol of atoms) (quenched, nominal composition, low-temperature specific heat)."], "notes_on_the_results": {"notes": ["The relaxed crystal is itself among the listed phases, one from Alexandria.", "The magnetic order is undecided, since the lowest states are too close to rank with confidence. DFT often gives a metal weak moments that the real one lacks, so this one's may not be real.", "In its magnetic order, a distortion strains the crystal by up to 0.5% and shifts atoms by up to 0.01 Å, which is averaged out in the structure that is given."]}, "run_times": {"relaxation_and_ground_state": ["The learned potential PET-MAD, first guess at the structure, which DFT may not use (5 atoms): 10 s on 4 vCPUs (AMD EPYC).", "r²SCAN single point, 22 runs: from 6 s (5 atoms, 375 k-points, light settings) to 39 s (10 atoms, 192 k-points, spin-polarised, light settings) on 4 vCPUs (AMD EPYC), summing to 6.4 min.", "r²SCAN single point, 5 runs (10 atoms, spin-polarised): from 7 s (192 k-points, light settings) to 43 s (640 k-points) on 16 vCPUs (AMD EPYC), summing to 85 s.", "r²SCAN relaxation, 4 runs: from 7 s (5 atoms, 648 k-points, 6 steps) to 42 s (10 atoms, 245 k-points, spin-polarised, 6 steps) on 16 vCPUs (AMD EPYC), summing to 77 s.", "r²SCAN single point with band energies, 2 runs (10 atoms, 640 k-points, bands at 341 k-points, spin-polarised): 53 to 78 s each on 16 vCPUs (AMD EPYC).", "Together these used 1.7 vCPU-hours."]}}